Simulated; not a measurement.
{"material": "amorphous Si₁₀Ge₇Se₈₃", "family": "selector and phase-change alloys", "design": {"base": "Se", "second": "Ge", "second_percent": 7, "third": "Si", "third_percent": 10, "fourth": null, "fourth_percent": 0}, "nominal_atomic_percent": {"Ge": 7.0, "Se": 83.0, "Si": 10.0}, "method": "One cell of this glass, which learned potentials quenched from the melt and DFT then relaxed. One cell's values scatter about the glass's. The melts were cooled under a load, which was chosen to bring six trial glasses near their measured densities. So fast a quench leaves more disorder than a real glass has, and the composition may really crystallise or unmix. VASP then calculated the cells in r²SCAN+rVV10 at one k-point, without spin. A cell counts as relaxed if no force is over 0.15 eV/Å. A learned potential proposes how the ions follow a strain or a field, and directions in which it slides are pinned. That can leave one cell's modulus a fifth too high. The moduli are Voigt's averages, an upper bound. Neighbours are counted within 0.4 Å of the sum of their covalent radii but not across four-membered rings, and their means are over the atoms. The mean bond length averages each kind of bond's median. The formation energy is from the elements' crystals and molecules, whose runs had their own cutoff and k-meshes, with no correction. The electrons' responses are plain r²SCAN's. The spectrum is of independent electrons on a finer mesh, with the empty bands raised by HSE06's shift. Tauc's line is fitted where α is 100,000 to 400,000 per cm. The index is at 1550 nm, from that spectrum alone. The index leaves out the defects' absorption, below the Tauc gap or under 0.25 eV in r²SCAN. A nearly gapless cell's index can be a fifth from the others'.", "check_against_measurements": {"summary": "Against measurements on chalcogenide films and glasses, this method's mean error, and its root-mean-square error in a change, were: density 3% low and 4% (32 cases, and 1 with no value); Young's modulus 14% low and 20% (32 cases); index 7% high and 11% (18 cases); dielectric constant κ 4% high and 24% (8 cases, and 2 with no value); Tauc gap 22% low and 29% (27 cases). Over amorphous materials of all sorts, they were 1% high and 2% for 50 bond lengths, and 1% high and 13% for 53 coordination numbers. Between like materials the Tauc gap did no better than predicting no change. There were too few cases to judge dielectric constant κ. No formation energy or thermal conductivity was compared.", "properties": {"density": {"bar": "met", "least_change_taken_as_resolved": "10%"}, "Young's modulus": {"bar": "missed, with an error in a change of 20%, against a bar of 13% and 44% for predicting no change", "least_change_taken_as_resolved": "22%"}, "refractive index": {"bar": "missed, with an error in a change of 11%, against a bar of 3.5% and 22% for predicting no change", "least_change_taken_as_resolved": "13%"}, "mean bond length": {"bar": "missed, with an error in a change of 2.7% among films, against a bar of 2% and 22% for predicting no change", "least_change_taken_as_resolved": "4%"}, "mean coordination number": {"bar": "missed, with an error in a change of 13% (15% among films), against a bar of 10% and 69% for predicting no change", "least_change_taken_as_resolved": "17%"}}, "failed": {"Tauc gap, between like materials": "an error in a change of 29%, against a bar of 9% and 24% for predicting no change"}}, "atoms_in_the_cell": {"Ge": 7, "Se": 83, "Si": 10}, "density_g_per_cm3": 4.0, "youngs_modulus_gpa": 10.86, "mean_coordination": 2.34, "mean_bond_length_angstrom": 2.341, "formation_energy_ev_per_atom": -0.131, "static_dielectric_constant": 7.272, "refractive_index": 2.407, "tauc_gap_ev": 1.653, "bulk_modulus_gpa": 11.629, "shear_modulus_gpa": 4.039, "electronic_dielectric_constant": 5.871, "hse06_gap_between_levels_at_gamma_ev": 2.119, "failures": [], "structure_from_the_learned_potential": {"cubic_cell_side_angstrom": 14.549, "positions_angstrom": {"Ge": [[6.147, 8.028, 2.408], [11.943, 14.047, 11.37], [2.781, 3.05, 10.247], [1.212, 5.654, 1.043], [4.959, 5.999, 11.442], [9.589, 11.986, 12.838], [13.275, 10.034, 3.4]], "Se": [[2.94, 14.174, 11.103], [5.255, 5.159, 13.653], [0.136, 14.226, 7.918], [12.234, 0.901, 3.666], [7.638, 12.113, 1.338], [0.522, 2.387, 10.665], [11.842, 3.81, 13.496], [1.137, 14.497, 4.457], [12.044, 9.567, 7.757], [7.664, 13.376, 12.504], [4.814, 13.255, 8.211], [8.798, 6.196, 13.391], [3.596, 5.709, 5.162], [10.329, 3.852, 2.614], [3.209, 3.527, 7.959], [11.876, 2.426, 5.45], [6.068, 11.752, 11.988], [0.83, 5.207, 13.312], [13.474, 4.014, 7.745], [10.345, 4.822, 10.223], [3.82, 11.105, 8.22], [12.452, 11.711, 4.872], [0.644, 8.655, 9.805], [1.409, 1.464, 14.05], [11.985, 10.127, 1.361], [11.766, 1.171, 9.704], [13.488, 6.163, 1.569], [4.789, 8.382, 11.486], [10.854, 8.229, 9.309], [10.928, 13.016, 14.499], [5.912, 5.655, 2.556], [2.766, 8.57, 12.8], [12.28, 4.105, 3.768], [6.397, 0.842, 2.618], [1.602, 10.042, 11.428], [2.721, 0.044, 2.682], [8.489, 8.527, 2.409], [9.117, 9.733, 13.396], [7.752, 8.763, 6.328], [10.342, 10.68, 4.572], [13.731, 10.028, 14.299], [1.313, 6.168, 5.508], [11.611, 5.355, 6.94], [5.187, 2.301, 4.036], [1.137, 2.029, 5.442], [6.103, 1.624, 0.466], [2.622, 7.415, 1.777], [2.814, 5.384, 10.69], [2.306, 12.206, 14.442], [8.476, 12.911, 7.512], [5.711, 9.01, 0.301], [8.807, 2.027, 7.894], [10.908, 11.959, 10.849], [2.465, 8.118, 8.349], [6.582, 2.454, 7.426], [12.358, 14.406, 7.836], [8.121, 2.897, 0.2], [12.854, 7.969, 4.492], [6.373, 12.875, 6.486], [12.193, 7.196, 12.653], [4.308, 1.544, 11.307], [6.884, 11.889, 3.556], [14.001, 5.738, 9.357], [7.325, 3.339, 11.259], [1.905, 11.457, 6.91], [10.856, 0.461, 13.252], [9.359, 0.262, 6.464], [4.774, 8.955, 4.141], [10.326, 1.355, 2.458], [13.907, 13.468, 1.357], [0.998, 10.482, 2.947], [14.177, 13.331, 11.863], [2.407, 3.904, 2.103], [1.508, 8.412, 6.252], [6.766, 5.301, 10.053], [0.363, 11.978, 8.596], [6.571, 7.987, 8.151], [9.555, 7.256, 5.784], [6.602, 11.066, 9.833], [6.624, 3.591, 5.342], [3.03, 1.51, 6.835], [7.498, 8.847, 10.143], [4.648, 11.196, 3.456]], "Si": [[11.776, 6.172, 9.07], [13.223, 5.577, 13.918], [1.036, 0.576, 11.958], [7.767, 9.906, 0.714], [0.433, 11.49, 0.967], [3.627, 5.678, 2.881], [11.166, 8.864, 5.747], [1.454, 14.153, 0.807], [7.365, 4.428, 13.257], [10.73, 5.463, 12.385]]}}, "structure_relaxed_by_dft": {"cubic_cell_side_angstrom": 14.501, "positions_angstrom": {"Ge": [[6.058, 8.014, 2.393], [12.094, 13.872, 11.666], [2.972, 2.779, 10.207], [1.313, 5.538, 1.003], [4.927, 5.984, 11.277], [9.704, 11.888, 13.079], [13.146, 9.807, 3.471]], "Se": [[3.204, 13.967, 11.457], [5.202, 5.179, 13.518], [14.04, 0.004, 7.483], [10.659, 0.914, 2.531], [7.383, 12.208, 1.369], [0.714, 2.07, 10.534], [11.848, 3.618, 13.555], [0.841, 0.628, 3.907], [12.076, 9.301, 7.904], [7.901, 13.455, 12.825], [4.54, 13.753, 8.367], [8.776, 5.932, 13.385], [3.701, 5.748, 5.162], [10.858, 4.389, 3.035], [3.603, 2.845, 7.894], [11.997, 1.194, 4.447], [6.282, 11.952, 12.056], [0.881, 5.116, 13.216], [13.442, 4.102, 6.816], [10.348, 4.559, 10.229], [3.678, 11.532, 8.291], [12.35, 11.57, 4.866], [0.646, 8.25, 9.9], [1.395, 1.362, 14.092], [12.008, 9.721, 1.351], [11.735, 1.125, 10.135], [13.552, 5.96, 1.621], [4.753, 8.367, 11.263], [10.923, 7.881, 9.383], [11.14, 12.674, 0.281], [5.974, 5.636, 2.453], [2.919, 8.647, 12.733], [12.853, 3.337, 4.058], [6.344, 1.102, 2.943], [1.436, 9.865, 11.398], [2.855, 14.489, 2.737], [8.358, 8.623, 2.518], [9.038, 9.666, 13.48], [7.404, 8.605, 6.191], [10.17, 10.664, 4.958], [13.825, 9.884, 14.331], [1.415, 6.196, 5.572], [11.235, 5.045, 6.819], [5.315, 2.725, 4.328], [1.525, 2.42, 5.196], [5.743, 1.642, 0.753], [2.647, 7.339, 1.771], [2.911, 5.159, 10.366], [2.403, 12.013, 0.054], [7.699, 12.874, 6.678], [5.629, 9.064, 0.327], [9.333, 1.799, 7.295], [11.02, 11.824, 11.086], [2.472, 8.256, 8.351], [7.293, 2.946, 7.383], [11.818, 14.388, 8.121], [7.774, 2.373, 14.255], [12.575, 7.776, 4.566], [5.554, 13.845, 6.264], [12.169, 6.991, 12.657], [4.458, 1.477, 11.575], [6.62, 11.904, 3.593], [13.972, 5.382, 8.932], [7.131, 3.411, 10.95], [1.895, 11.733, 6.78], [11.212, 0.27, 13.676], [8.996, 0.059, 5.743], [4.642, 8.88, 4.139], [9.308, 2.725, 3.311], [14.007, 13.326, 1.591], [0.947, 10.246, 3.144], [14.331, 13.079, 11.884], [2.563, 3.822, 2.066], [1.529, 8.469, 6.236], [6.845, 5.541, 9.943], [0.139, 12.271, 8.193], [6.863, 8.512, 8.455], [9.315, 7.197, 5.977], [6.867, 11.912, 9.779], [6.953, 4.086, 5.362], [2.66, 0.998, 6.808], [8.299, 10.075, 9.473], [4.427, 11.112, 3.412]], "Si": [[11.762, 5.812, 8.92], [13.237, 5.403, 13.922], [1.192, 0.401, 12.017], [7.671, 9.981, 0.797], [0.514, 11.319, 1.151], [3.706, 5.632, 2.876], [11.002, 8.753, 5.932], [1.585, 14.0, 0.898], [7.236, 4.262, 13.072], [10.724, 5.241, 12.381]]}}, "run_times": ["melt and quench on a learned NEP in LAMMPS, and an anneal on PET-MAD-S 1.6, 6 runs (100 atoms): 1,107 to 1,192 s each on 4 vCPUs (AMD EPYC).", "r²SCAN+rVV10 relaxation in VASP, 6 runs (100 atoms): 526 to 2,785 s each on 16 vCPUs (AMD EPYC, Intel Xeon).", "r²SCAN response to a field in VASP, 4 runs (100 atoms): 1,369 to 2,856 s each on 16 vCPUs (AMD EPYC, Intel Xeon).", "r²SCAN+rVV10 force constants in VASP, 4 runs (100 atoms): 546 to 758 s each on 16 vCPUs (AMD EPYC).", "r²SCAN+rVV10 elastic constants in VASP, 6 runs (100 atoms): 775 to 1,656 s each on 16 vCPUs (AMD EPYC).", "HSE06 levels in VASP, 4 runs (100 atoms): 158 to 520 s each on 16 vCPUs (AMD EPYC, Intel Xeon).", "r²SCAN optical spectrum in VASP, 4 runs (100 atoms): 701 to 954 s each on 16 vCPUs (AMD EPYC, Intel Xeon)."]}